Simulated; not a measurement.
{"formula": "BaCrF5", "space_group": "P2_12_12_1", "property": "magnetic ground state among collinear orders", "method": {"name": "r²SCAN+U (U = 1 eV on Cr)", "program": "dft", "known_error": "On oxides and halides with a U in our tests, it told rightly whether a magnet has a net moment or is an antiferromagnet in 158 of 184, missed measured ordered moments by 0.3 μB on average, and gave an order to 10 of 11 that really have none. Its competing phases and elements may have used one too. Put on one zero, their energies agreed within 0.13 meV per atom in nine of ten, but about one magnetic run in fifty ended in another state."}, "notes": ["The moments are spins alone, and a site's is that within a sphere whose radius is about 0.4 of its atom's shortest bond.", "In our tests on five chlorides and bromides, the gap in r²SCAN with a U was up to 1.5 eV too narrow. We have tested no fluoride, whose gap may be several eV too narrow."], "caution": "Some of these results are doubtful; see the notes after them.", "values": {"magnetic_order": "antiferromagnetic", "kind_of_order_is_decided_in_this_method": true, "net_moment_μB_per_formula_unit": 0.0, "site_moments_μB": {"Cr": [2.38, -2.38]}, "list_of_orders": [{"order": "the ground state's order (spins opposed in all of the Cr–Cr pairs at 3.60 Å, all at 5.66 Å, all at 5.69 Å, none at 5.71 Å and none at 7.21 Å)", "energy_meV_per_magnetic_atom": -1.1}, {"order": "spins opposed in all of the Cr–Cr pairs at 3.60 Å, none at 5.66 Å, half at 5.69 Å, all at 5.71 Å and half at 7.21 Å", "energy_meV_per_magnetic_atom": -1.0}, {"order": "spins opposed in all of the Cr–Cr pairs at 3.60 Å, all at 5.66 Å, none at 5.69 Å, none at 5.71 Å and all at 7.21 Å", "energy_meV_per_magnetic_atom": -0.9}, {"order": "spins opposed in half of the Cr–Cr pairs at 3.60 Å, half at 5.66 Å, all at 5.69 Å, none at 5.71 Å and half at 7.21 Å", "energy_meV_per_magnetic_atom": -0.6}, {"order": "parallel spins", "energy_meV_per_magnetic_atom": 0}]}, "structure": {"cell": {"a": 4.911, "b": 5.71, "c": 13.941}, "sites": [["Ba", "4a", 0.2284, 0.1592, 0.1583], ["Cr", "4a", 0.1727, 0.1459, 0.4156], ["F", "4a", 0.0139, 0.8702, 0.0021], ["F", "4a", 0.0236, 0.8954, 0.4862], ["F", "4a", 0.1282, 0.6506, 0.1684], ["F", "4a", 0.174, 0.0743, 0.8297], ["F", "4a", 0.1937, 0.6019, 0.8393]], "relaxed_in": "r²SCAN+U (U = 1 eV on Cr)", "starting_structure": "a calculated one from the Materials Project"}, "ground_state": {"method": "r²SCAN+U", "program": "dft", "energy_above_hull_meV_per_atom": 0}, "notes_on_the_results": {"notes": ["By their coarse meshes of k-points, the list's energies can be several meV off.", "Spins are opposed in all of the Cr–Cr pairs at 3.60 Å and in none at 4.91 Å. The spins form alternating (001) layers, 2.4 to 4.6 Å apart.", "This is the lowest state found from 13 collinear starts. The list's distances and energies, per Cr, are from rougher runs with fewer k-points, on the structure relaxed from parallel spins. With the full k-points, and relaxed only where that promised a gain, this state lies 1.1 meV per Cr below parallel spins. Relaxing this order promised next to no gain, so its structure is the one to which the parallel start relaxed. The list leaves out further states, from −0.5 up."]}}